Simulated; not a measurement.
{"formula": "Rb5AgP2", "space_group": "P6_3/mmc", "property": "refractive index and optical absorption", "method": {"name": "r²SCAN+rVV10 by independent particles, moved to HSE06's gap, without excitons, local fields, phonons or spin–orbit coupling", "program": "dft", "known_error": "In our tests on 54 crystals with direct gaps over 1.2 eV, it missed the refractive index measured below the gap by 3% on average, while Abbe numbers were about a quarter too high, and absorption near the edge was often only half the measured."}, "notes": ["The onsets share the error of HSE06's gap. In our tests on 80 compounds of Cu or Ag, HSE06 missed the measured gap by 0.35 eV on average, and was usually too narrow."], "caution": "The crystal's structure or ground state is in some doubt; see the notes after the results.", "structure": {"cell": {"a": 5.875, "c": 19.234}, "sites": [["Rb", "2c", "1/3", "2/3", 0.25], ["Rb", "4e", 0, 0, 0.1448], ["Rb", "4f", "1/3", "2/3", 0.0499], ["Ag", "2d", "1/3", "2/3", 0.75], ["P", "4f", "1/3", "2/3", 0.6244]], "relaxed_in": "r²SCAN+rVV10", "starting_structure": "a calculated one, made by putting other elements into a structure from the Materials Project or the Crystallography Open Database and relaxing it with the learned potential PET-OMat"}, "values": {"refractive_index_at_long_wavelengths": 2.39, "electronic_permittivity": 5.73, "refractive_index_at_589_nm": 3.07, "refractive_index_at_589_nm_by_polarisation": {"across c": 2.72, "along c": 3.66}, "birefringence_at_long_wavelengths": 0.424, "birefringence_at_589_nm": 0.932, "abbe_number": null, "onset_of_direct_absorption_at_1_per_μm_eV": 1.7, "onset_above_band_gap_eV": 0.83, "onset_of_direct_absorption_at_10_per_μm_eV": 2.07, "direct_absorption_at_589_nm_per_μm": 11, "efficiency_of_an_ideal_solar_cell_0.5_μm_thick_by_direct_absorption_percent": 14.6}, "ground_state": {"method": "r²SCAN+rVV10", "program": "dft", "energy_above_hull_meV_per_atom": 0, "magnetic_order": "none"}, "notes_on_the_results": {"notes": ["Every transition is moved up by 0.39 eV, which makes the least direct gap 1.09 eV, as in HSE06. The band gap in HSE06 is 0.87 eV, and without phonons nothing is absorbed between the two.", "The transition across r²SCAN+rVV10's least direct gap, at Γ, is forbidden or nearly so: its Kane energy 2|p|²/m is under 0.01 eV. The first transition at that point whose mean Kane energy is 1 eV or more lies 0.64 eV higher.", "Direct absorption that is under 1 per μm, but can still matter in a thick piece, begins at the least direct gap of 1.09 eV.", "The polarisations' onsets lie close together: their spread, from where one reaches 1 per μm to where all do, is 0.02 eV.", "Up to 8 eV, the mean ε₂, smoothed by 0.1 eV, has peaks of 6.2 at 2.4 eV, 6.9 at 2.8 eV, 8.6 at 4.3 eV and 2.2 at 7.2 eV.", "Light of 589 nm lies above the direct gap, so the index there is the real part of a complex one, which we haven't tested and which can change fast with the wavelength. The mean index doesn't rise from 656 nm to 486, where it is 3.00 and 2.57, so it has no Abbe number.", "Sunlight (AM1.5G) offers 52.1 mA/cm² above the band gap of 0.87 eV, of which a film 500 nm thick on a mirror, with no reflection at its front, absorbs 28.1 by direct transitions. With only the radiative loss of a perfect absorber with that gap, a film's efficiency would be 14.6%.", "The remaining notes are on the crystal's structure and ground state.", "In r²SCAN+rVV10, a gap as narrow as this crystal's is often half the real one, or less."]}, "run_times": {"this_property": ["HSE06 single point with band energies (16 atoms, 50 k-points, bands at 4 k-points): 40 s on 32 vCPUs (Intel Xeon).", "r²SCAN+rVV10 single point with independent-particle optics (16 atoms, 72 k-points, 172 bands, k·p interpolation between the k-points): 2.2 min on 4 vCPUs (Intel Xeon).", "r²SCAN+rVV10 single point with independent-particle optics (16 atoms, 72 k-points, 1 k-point for the optics, 28 empty bands): 43 s on 4 vCPUs (Intel Xeon).", "Together these used 33 vCPU-minutes."]}}